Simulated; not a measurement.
{"formula": "Ag5Cr2Cl12", "space_group": "C2/m", "property": "orbital make-up of the electronic states", "method": {"name": "r²SCAN+U (U = 1 eV on Cr), with Löwdin's projections of the states", "program": "our DFT code", "known_error": "In our tests on eleven compounds of Cr to Ni, VASP's U, which acts on other orbitals than our DFT code's, gave the d states 1 to 9 points more of the valence edge, in one made the lowest empty state another band's, and moved the d states' centre up by up to 0.4 eV and the anion's p down by up to 0.6 in the five where those were compared, while another choice of orbitals often changes a share by 10 to 60% of itself."}, "notes": ["Our DFT code projects the states on free atoms' orbitals, made orthogonal by Löwdin's method, and our own script averages over energy, so counts and shares are approximate.", "A shell's centre is the mean energy of the middle 80% of its filled states, over all its element's atoms, and its marks are the means around their 10% and 90% points. Its count includes its share of the bonds, so a formally empty shell has one too.", "Energies are from the Fermi level, and states are counted down to −12 eV, or −17 for Cr 3d and Cl 3p. A shell may have gaps between its marks, so its centre is a mean and needn't be a level. Weight in a distant band can pull a mark far out, and the centre too.", "The U lowers the filled states of the shell that it acts on and raises the empty ones, so these figures depend on its size.", "Densities of states are of both spins, and are converged to about 5%, except beside narrow peaks and in dips. Those at the Fermi level are averaged over about 0.1 eV, so beside a steep edge they take in its tail.", "The rest of the states lies in shells that aren't named, such as most elements' outer s, or in no orbital, as between the atoms. Most metals' empty p shells aren't projected on, so their neighbours' counts and shares take in part of that weight.", "The remaining notes are on the crystal's structure and ground state.", "r²SCAN+U can choose the wrong magnetic order, or give one to a crystal that really has none."], "caution": "The crystal's structure or ground state is in some doubt; see the notes after the results.", "structure": {"cell": {"a": 14.042, "b": 7.088, "c": 9.159, "beta": 104.34}, "sites": [["Ag", "2a", 0, 0, 0], ["Ag", "4i", 0.2668, 0, 0.7896], ["Ag", "4i", 0.2958, 0, 0.1293], ["Cr", "4h", 0, 0.2508, 0.5], ["Cl", "4i", 0.0316, 0, 0.3443], ["Cl", "4i", 0.4691, 0, 0.6589], ["Cl", "8j", 0.1323, 0.2454, 0.0397], ["Cl", "8j", 0.1667, 0.2595, 0.627]], "relaxed_in": "r²SCAN+U (U = 1 eV on Cr)", "starting_structure": "a calculated one from the Alexandria database"}, "values": {"filled_shells": {"Ag 4d": {"electrons_per_atom": 9.8, "centre_eV": -2.65, "lower_mark_eV": -4.3, "upper_mark_eV": -1.1}, "Cr 3d": {"electrons_per_atom": 4.4, "centre_eV": -3.55, "lower_mark_eV": -6.2, "upper_mark_eV": -1.9}, "Cl 3p": {"electrons_per_atom": 5.5, "centre_eV": -3.35, "lower_mark_eV": -5.2, "upper_mark_eV": -1.3}}, "states_at_the_fermi_level_per_eV_per_atom": 0.083, "mean_states_per_eV_per_atom_in_ranges_from_the_fermi_level": {"−1.5 to 0 eV": 0.62, "−0.3 to 0 eV": 0.099, "0 to 0.3 eV": 0.11, "0 to 1.5 eV": 0.17}, "shares_at_the_fermi_level_percent": {"Cl 3p": 52, "Ag 4d": 42, "Cr 3d": 2, "the rest": 4}, "states_at_the_fermi_level_per_eV_per_atom_of_its_element": {"Ag 4d": 0.13, "Cr 3d": 0.013, "Cl 3p": 0.069}}, "ground_state": {"method": "r²SCAN+U", "program": "our DFT code", "energy_above_hull_meV_per_atom": 35, "magnetic_order": "ferromagnetic", "kind_of_order_is_decided_in_this_method": false}, "notes_on_the_results": {"notes": ["Within 1.5 eV of the Fermi level the density of states, per eV and atom and averaged over about 0.1 eV, is highest (1.38) at −1.40 eV. Unaveraged, it is under 0.002, as in a gap or a very light band, from about +0.51 to +0.96 eV.", "The remaining notes are on the crystal's structure and ground state.", "The magnetic order is undecided, since the lowest states are too close to rank with confidence.", "The electrons with a U may settle in several states, and this is the lowest that a search found in this cell.", "The crystal comes out as a metal with its U, which suits insulators: a U favours moments, and an order of charges or orbitals that would open a gap can be missed."]}, "run_times": {"this_property": ["Our DFT code, r²SCAN+U single point with density of states (19 atoms, 144 k-points, 968-point k-mesh for the density of states, spin-polarised): 4.9 min on 16 vCPUs (Intel Xeon)."]}}